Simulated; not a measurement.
{"formula": "Sc2(CN2)3", "space_group": "R-3c", "property": "point defect", "of": {"defect": "S on N's site"}, "method": {"name": "r²SCAN supercell at one k-point, searched from several starting structures in PBEsol, corrected for its size, and set against HSE06's band edges", "program": "VASP 6.6.1, with our DFT code for the band edges and the permittivity, and pydefect 0.10.1 for the correction"}, "notes": ["Charges from +1 to −3 were calculated, in a supercell of 66 atoms whose images lie 10.2 Å apart. There, at one mean-value k-point, away from Γ, VASP relaxed 17 defect structures with PBEsol, and then, with r²SCAN, the best at each charge that the defect held. A relaxation stops, often at its first step in the second functional, once it is predicted to gain under 4 meV more in the first or 8 meV in the second, and that gain is counted. One that runs out of steps may have up to 50 meV left. The size correction (after Kumagai and Oba) uses a static permittivity of 7.6 to 18.4 by axis.", "The remaining notes are on the crystal's structure and ground state.", "The gap in r²SCAN is typically 20 to 30% too narrow, by our tests."], "caution": "Some of these results are doubtful; see the notes after them.", "structure": {"cell": {"a": 5.958, "c": 28.96}, "sites": [["Sc", "12c", 0, 0, 0.1649], ["C", "18e", 0.3026, 0, 0.25], ["N", "36f", 0.0011, 0.4021, 0.957]], "relaxed_in": "r²SCAN", "starting_structure": "a calculated one from the Materials Project"}, "values": {"host_band_gap_eV": 4.67, "stable_charges": [1, -1, -2, -3], "transition_levels": [{"charges": "+1/-1", "above_valence_band_eV": 3.19, "below_conduction_band_eV": 1.48}, {"charges": "-1/-2", "above_valence_band_eV": 4.21, "below_conduction_band_eV": 0.46}, {"charges": "-2/-3", "above_valence_band_eV": 4.65, "below_conduction_band_eV": 0.02}], "formation_energy_with_fermi_level_at_valence_band_top_eV": {"+1": -0.21, "0": 3.11, "-1": 6.17, "-2": 10.38, "-3": 15.03}, "formation_energy_with_fermi_level_in_mid_gap_eV": 2.13, "growth_for_these_energies": {"chemical_potentials_from_elements_at_0_K_eV": {"S": -0.89, "N": -0.2}, "in_equilibrium_with": ["elemental C", "solid ScN from the Materials Project", "solid Sc₂S₃ from the Materials Project"]}, "unpaired_electrons": {"+1": 0, "-1": 0, "-2": 1, "-3": 0}, "capture_of_a_carrier": {"charge_before": -1, "captures": "hole", "zero_phonon_line_eV": 3.06, "relaxation_energy_eV": 1.12, "mean_phonon_energy_meV": 86, "huang_rhys_factor": 13.0, "classical_barrier_to_nonradiative_capture_eV": 0.84, "emission_peak_if_radiative_eV": 1.94, "emission_width_at_300_K_eV": 0.76}}, "ground_state": {"method": "r²SCAN", "program": "our DFT code", "energy_above_hull_meV_per_atom": 0, "magnetic_order": "none"}, "notes_on_the_results": {"notes": ["Aligned by the mean electrostatic potential, HSE06's valence-band top lies 0.46 eV below r²SCAN's, and its conduction-band bottom 0.50 eV above r²SCAN's, whose gap is 3.71 eV with the supercell's settings. Unless it is said below, a deep level stays put while those edges move, so its depth changes by that edge's shift.", "The level (+1/−1) takes more than one electron at once (negative U), and there the charge 0 lies 0.12 eV higher.", "At a charge of +1, it has 1 C at 1.60 Å, where N had 1 C at 1.22 Å, and lies 1.1 Å off the site. At a charge of −1, it has 1 C at 1.83 Å and 2 Sc at 2.57 Å, where N had 1 C at 1.22 Å and 2 Sc at 2.18 to 2.23 Å, and lies 1.3 Å off the site. At a charge of −2, with one unpaired electron and 59% of the atoms' spin on two Sc and one C, it has 1 C at 1.85 Å and 2 Sc at 2.52 to 2.56 Å, where N had 1 C at 1.22 Å and 2 Sc at 2.18 to 2.23 Å, and lies 1.4 Å off the site. At a charge of −3, it has 1 C at 1.86 Å and 2 Sc at 2.51 to 2.54 Å, where N had 1 C at 1.22 Å and 2 Sc at 2.18 to 2.23 Å, and lies 1.6 Å off the site.", "By these energies the crystal can't form from N₂ at 1000 K and 1 bar (−1.03 eV for N), so the growth that needs the least of that gas is taken, whether or not it is the best.", "At a charge of −1 the defect can capture a hole from the valence-band top, which frees 3.06 eV. The atoms then move, by 2.6 amu^½ Å in mass-weighted distance, and give 1.12 eV to phonons, so the emission peaks at 1.94 eV. Of that relaxation, 0.28 eV is the correction for the cell's size, mostly for the ions' polarisation beyond it. The motion and its forces are only those within the cell. By the forces that set off that motion, the phonons' mean energy is 86 meV, and so the Huang–Rhys factor is 13. That makes the band 0.73 eV wide at half its height in the cold, and 0.76 eV at 300 K. The two states' parabolas cross 0.84 eV up, which is the classical barrier to capture without light. Any error in HSE06's gap passes into these energies. This capture is at the level (0/−1), 3.06 eV above the valence-band top and 1.60 eV below the conduction-band bottom. That isn't among the levels above, since the state at a charge of 0 misses being stable by 0.12 eV where it comes nearest. In that state, with one unpaired electron and 68% of the atoms' spin on one C, one S and one N, it has 1 C at 1.70 Å, where N had 1 C at 1.22 Å, and lies 1.2 Å off the site. Stiff modes rule the phonons' mean energy, so the Huang–Rhys factor is a lower bound. The hole is taken from its band's edge, though by this method it first traps itself in this crystal, by 0.42 eV, which would lower the zero-phonon line by as much. In our tests in GaN, this method's emission peaks were 0.15 to 0.9 eV too low.", "That near the conduction-band bottom, and at so high a charge, (−2/−3) may not lie in the gap at all, given the error of the correction for the cell's size.", "With the Fermi level less than 0.21 eV above the valence-band top its energy is below zero, so it would form until it had pushed the Fermi level back. The supercell's shape and volume were held, and the strain around this S reaches its images, so the formation energies may be too high or too low.", "The level (−1/−2) lies inside r²SCAN's own conduction band, and would leave the gap if it moved with that edge to HSE06's. The level (−2/−3) lies inside r²SCAN's own conduction band, and would leave the gap if it moved with that edge to HSE06's. By this method, the last electron at a charge of −3 is bound hardly more deeply, if at all, than one that traps itself in the perfect crystal, which gains 0.16 eV with its self-interaction avoided. So it may belong or pass to the host, and that charge may not be stable. Only the nearest neighbours are listed, so longer bonds may be left out. HSE06 often makes so wide a gap too narrow, by a few tenths of an eV or, in the widest, by over 2 eV, so levels may lie further from one edge or both than is given, and one just inside the true gap may be missed. The edges' error also passes into the formation energies of charged states, and of those with a shallow or localised carrier."], "on_the_method": {"known_error": "Twenty donors' levels were 0.15 eV from measured ones on average, but the seven deeper than 0.1 eV were 0.4 off and the worst 1.4; formation energies were 0.5 eV off for Schottky and Frenkel pairs, nearly all in halides, and a like calculation of neutral oxygen vacancies was 0.8 eV off."}}, "run_times": {"this_property": ["Our DFT code, r²SCAN single point (22 atoms, 32 k-points): 6 s on 4 vCPUs (AMD EPYC 9R45).", "Our DFT code, HSE06 single point with band energies (22 atoms, 25 k-points, bands at 6 k-points): 93 s on 16 vCPUs (AMD EPYC).", "Our DFT code, r²SCAN single point with band energies (22 atoms, 64 k-points, bands at 4 k-points): 9 s on 4 vCPUs (AMD EPYC).", "Our DFT code, r²SCAN DFPT Γ-point phonons, permittivity and Born charges with their ground state (22 atoms, 32 k-points, further k-points of its own for the field's response): 82 s on 4 vCPUs (Intel Xeon 6975P-C).", "pydefect, finite-size charge corrections, 22 runs: 2 to 4 s each on 4 vCPUs (AMD EPYC), summing to 60 s.", "Its runs, timed or not, include those on the perfect crystal, and any on an element, but not those behind its hull of competing phases."]}}